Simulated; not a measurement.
{"formula": "Ba2ScRuO6", "space_group": "Fm-3m", "property": "Bader charges", "method": {"name": "r²SCAN, with Bader's analysis of the density", "program": "our DFT code", "known_error": "In our tests on over 100 crystals, our DFT code's and VASP's mean charges of an element differed by 0.01 e in the median, and by about 0.3 e at most, in perchlorates, where our DFT code's match a calculation with all the electrons."}, "notes": ["A Bader charge is not an oxidation state: in a salt it's usually smaller, and in an alloy it also counts how the atoms share the space.", "Our own script averages the atoms' charges, and gives any maximum of the density on a bond between two like atoms of a non-metal or metalloid to those atoms.", "The remaining notes are on the crystal's structure and ground state.", "r²SCAN can choose the wrong magnetic order, or give one to a crystal that really has none."], "caution": "The crystal's structure or ground state is in some doubt; see the notes after the results.", "structure": {"cell": {"a": 8.138}, "sites": [["Ba", "8c", 0.25, 0.25, 0.25], ["Sc", "4a", 0, 0, 0], ["Ru", "4b", 0.5, 0.5, 0.5], ["O", "24e", 0.2587, 0, 0]], "relaxed_in": "r²SCAN", "starting_structure": "a calculated one from the Alexandria database"}, "values": {"mean_charges_e": {"Ba": 1.58, "Sc": 2.08, "Ru": 2.11, "O": -1.23}, "mean_basin_volumes_Å3": {"Ba": 21.1, "Sc": 8.2, "Ru": 9.7, "O": 12.4}}, "ground_state": {"method": "r²SCAN", "program": "our DFT code", "energy_above_hull_meV_per_atom": 0, "magnetic_order": "antiferromagnetic"}, "notes_on_the_results": {"notes": ["The remaining notes are on the crystal's structure and ground state.", "Without a U, the gap in r²SCAN of a compound with moments on an open d shell can be several times too narrow.", "The ground state leaves out spin–orbit coupling, which is strong on Ru, and can change or remove the moments, and with them the order and any gap."]}, "run_times": {"this_property": ["Our DFT code, r²SCAN single point with Bader charges (20 atoms, 150 k-points, spin-polarised): 22 s on 16 vCPUs (AMD EPYC)."]}}